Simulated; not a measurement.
{"formula": "Ni13ZnGe8", "space_group": "P3_121", "property": "Bader charges", "method": {"name": "r²SCAN, with Bader's analysis of the density", "program": "our DFT code", "known_error": "In our tests on over 100 crystals, our DFT code's and VASP's mean charges of an element differed by 0.01 e in the median, and by about 0.3 e at most, in perchlorates, where our DFT code's match a calculation with all the electrons."}, "notes": ["Sites are numbered by element in the order of the structure's list, and are given only where an element's atoms differ by 0.05 e or more.", "A Bader charge is not an oxidation state: in a salt it's usually smaller, and in an alloy it also counts how the atoms share the space.", "Our own script averages the atoms' charges, and gives any maximum of the density on a bond between two like atoms of a non-metal or metalloid to those atoms.", "Electrons between the atoms, as in an electride, count as an atom's unless the density has a maximum there."], "values": {"mean_charges_e": {"Ni": -0.11, "Zn": 0.35, "Ge": 0.14}, "charges_of_unlike_sites_e": {"Ni1": -0.08, "Ni2": -0.07, "Ni3": -0.04, "Ni4": -0.04, "Ni5": -0.08, "Ni6": -0.18, "Ni7": -0.18, "Ni8": -0.17}, "mean_basin_volumes_Å3": {"Ni": 11.0, "Zn": 10.7, "Ge": 13.9}}, "structure": {"cell": {"a": 7.802, "c": 15.063}, "sites": [["Ni", "3a", 0.007, 0, "1/3"], ["Ni", "3a", 0.4911, 0, "1/3"], ["Ni", "3b", 0.0043, 0, "5/6"], ["Ni", "6c", 0.005, 0.4999, 0.8335], ["Ni", "6c", 0.0032, 0.4994, 0.0005], ["Ni", "6c", 0.1603, 0.8261, 0.0843], ["Ni", "6c", 0.164, 0.339, 0.0896], ["Ni", "6c", 0.3224, 0.6659, 0.2476], ["Zn", "3b", 0.5031, 0, "5/6"], ["Ge", "6c", 0.1194, 0.3081, 0.5828], ["Ge", "6c", 0.1283, 0.8118, 0.921], ["Ge", "6c", 0.1664, 0.8312, 0.5889], ["Ge", "6c", 0.3089, 0.6836, 0.4126]], "relaxed_in": "r²SCAN", "starting_structure": "a calculated one from the Materials Project"}, "ground_state": {"method": "r²SCAN", "program": "our DFT code", "energy_above_hull_meV_per_atom": 11, "magnetic_order": "none"}, "run_times": {"this_property": ["Our DFT code, r²SCAN single point with Bader charges (66 atoms, 196 k-points): 13 min on 16 vCPUs (Intel Xeon)."]}}